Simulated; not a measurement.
{"formula": "Sc3MoC4", "space_group": "Immm", "property": "altermagnetism and spin splitting", "method": {"name": "r²SCAN", "program": "dft", "known_error": "Its classing of a given order agreed with a second analysis for all 137 antiferromagnets in our tests, so it is as sure as the calculated order and structure."}, "notes": ["The remaining notes are on the crystal's structure and ground state.", "r²SCAN can give a metal moments that are too large, or that the real one lacks, and can choose the wrong order."], "structure": {"cell": {"a": 3.397, "b": 4.547, "c": 12.366}, "sites": [["Sc", "2a", 0, 0, 0], ["Sc", "4j", 0.5, 0, 0.3083], ["Mo", "2c", 0.5, 0.5, 0], ["C", "8l", 0, 0.3407, 0.3724]], "relaxed_in": "r²SCAN", "starting_structure": "a calculated one from the Alexandria database"}, "values": {"is_altermagnet": false, "largest_spin_moment_within_a_sphere_μB": 0.36}, "ground_state": {"method": "r²SCAN", "program": "dft", "energy_above_hull_meV_per_atom": 80, "magnetic_order": "antiferromagnetic"}, "notes_on_the_results": {"notes": ["In the calculated order, spins are parallel out to 3.40 Å, and opposed in all of the Mo–Mo pairs at 4.55 Å and in all at 5.68 Å. The real crystal's pattern can be another.", "It isn't an altermagnet, since a translation takes one spin's atoms to the other's, which makes the two spins' bands the same at every k-point. None of the orders that were searched is one."]}}